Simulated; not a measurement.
{"formula": "Rb3SnBr6", "space_group": "R-3", "property": "relaxed structure and formation energy", "method": {"name": "r²SCAN+rVV10", "program": "dft"}, "notes": ["A learned potential took the relaxation's first steps, and DFT finished it. No distortion of lower symmetry was looked for, except any that an order of spins or orbitals brings, so the crystal may be unstable against one.", "The values with spin–orbit coupling rest on a further run, with no atom moved. All the others leave it out.", "The hull is built from a list of measured and predicted phases of these elements, in the same method. Most of those were relaxed by a learned potential and then loosely by DFT, which in a few left the potential's cell as it was.", "A label such as Sn1 counts that element's sites, in the structure's order.", "The formation energy is relative to bcc Rb, grey Sn and solid Br₂.", "Our list of phases has no other structure of this formula, so none was compared."], "caution": "Some of these results are doubtful; see the notes after them.", "values": {"formation_energy_eV_per_atom": -1.514, "energy_above_hull_meV_per_atom": 48, "cohesive_energy_eV_per_atom": 3.0, "band_gap_eV": 0.52, "gap_is_direct": false, "least_direct_gap_eV": 0.72, "density_g_per_cm3": 3.71, "volume_Å3_per_atom": 38.3, "magnetic_order": "none", "formation_energy_with_spin_orbit_eV_per_atom": -1.51, "band_gap_with_spin_orbit_eV": 0.52, "least_direct_gap_with_spin_orbit_eV": 0.72, "dimensions_of_bonding": 3, "is_polar": false, "nearest_neighbours_Å": {"Sn–Br": 2.63, "Rb–Br": 3.34}, "neighbours": {"Rb": "8 Br at 3.34 to 3.84 Å", "Sn1": "6 Br at 2.63 Å [SnBr₆ octahedron]", "Sn2": "6 Br at 2.96 Å [SnBr₆ octahedron]", "Br1": "1 Sn at 2.96 Å and 4 Rb at 3.34 to 3.48 Å", "Br2": "1 Sn at 2.63 Å and 4 Rb at 3.50 to 3.84 Å"}, "lowest_mixture_of_other_formulas": [{"formula": "Rb2SnBr6", "space_group": "Fm-3m", "share_of_atoms": 0.45, "formation_energy_eV_per_atom": -1.399, "structure_is_from": "the Materials Project"}, {"formula": "Rb3Sn2Br7", "space_group": "P2_1/c", "share_of_atoms": 0.3, "formation_energy_eV_per_atom": -1.453, "structure_is_by_analogy": true}, {"formula": "RbBr", "space_group": "Pm-3m", "share_of_atoms": 0.25, "formation_energy_eV_per_atom": -1.985, "structure_is_from": "the Materials Project"}], "energy_above_that_mixture_meV_per_atom": 48}, "structure": {"cell": {"a": 13.153, "c": 15.337}, "sites": [["Rb", "18f", 0.0158, 0.3897, 0.2527], ["Sn", "3a", 0, 0, 0], ["Sn", "3b", 0, 0, 0.5], ["Br", "18f", 0.023, 0.195, 0.3892], ["Br", "18f", 0.0392, 0.8605, 0.8998]], "relaxed_in": "r²SCAN+rVV10", "before_relaxation": {"source": "a calculated one from the Alexandria database", "space_group": "R-3", "cell": {"a": 13.492, "c": 16.63}, "sites": [["Rb", "18f", 0.0237, 0.3866, 0.2599], ["Sn", "3a", 0, 0, 0], ["Sn", "3b", 0, 0, 0.5], ["Br", "18f", 0.019, 0.1966, 0.4018], ["Br", "18f", 0.0497, 0.8693, 0.9076]]}}, "notes_on_the_results": {"notes": ["With a gap as narrow as this crystal's, r²SCAN+rVV10 can put the wrong valley lowest, as it does in Ge.", "The RbBr in the mixture lies 3 meV per atom below its usual form, which is in space group Fm-3m (COD 9009737).", "No moments survive from a start with parallel spins.", "The band gap is indirect, from the zone-boundary point k = (0, 1, 0.5) to Γ. The least direct gap lies at the zone-boundary point k = (0.5, 0, 0.5). Here k is in the reciprocal axes of the conventional cell.", "At its size, the gap in r²SCAN+rVV10 is typically 20 to 40% too narrow, by our tests, and can be under half the real one."], "on_the_method": {"known_error": "On compounds with a large volume per atom in our tests, it missed measured formation enthalpies by 0.06 eV per atom and volumes by 1.7% on average. Its competing phases and elements may have used any of our builds. Put on one zero, their energies agreed within 0.13 meV per atom in nine of ten, but about one magnetic run in fifty ended in another state."}}, "run_times": {"relaxation_and_ground_state": ["The learned potential PET-MAD, first guess at the structure, which DFT may not use (20 atoms): 13 s on 4 vCPUs (AMD EPYC).", "r²SCAN+rVV10 single point (20 atoms, 3×3×3 k-mesh, spin-polarised): 8 s on 16 vCPUs (AMD EPYC).", "r²SCAN+rVV10 single point (20 atoms, 3×3×3 k-mesh): 25 s on 4 vCPUs (Intel Xeon).", "r²SCAN+rVV10 relaxation, 2 runs (20 atoms): 9 s (3×3×3 k-mesh, 8 steps) and 19 s (54 k-points, 2 steps) on 16 vCPUs.", "r²SCAN+rVV10 single point with band energies, 2 runs (20 atoms, 32 k-points): 6 s (bands at 14 k-points) and 8 s (bands at 32 k-points) on 16 vCPUs (AMD EPYC).", "r²SCAN+rVV10+SOC single point with band energies (20 atoms, 3×3×3 k-mesh, bands at 10 k-points): 33 s on 16 vCPUs (Intel Xeon).", "Together these used 25 vCPU-minutes."]}}